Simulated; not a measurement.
{"formula": "Nb14PdPt", "space_group": "Cmmm", "property": "electric field gradients and quadrupole couplings", "method": {"name": "r²SCAN", "program": "our DFT code", "known_error": "These runs use's own PAW data, which differ from the ground state's."}, "notes": ["The gradients are for atoms at rest. Vzz is the tensor's principal value of largest size. A coupling is the size of eQVzz/h, for the isotope's tabulated quadrupole moment Q (Stone, IAEA, INDC(NDS)-0833, 2021). A site's number counts its element's sites in the structure's order.", "Spin–orbit coupling is left out, which can move the gradients at and beside Pt. In our tests it moved some heavy elements' by next to nothing, and Bi's in Bi₂Se₃ by over half.", "We haven't compared a gradient at Pt with measurement, so the known error doesn't cover it."], "caution": "Some of these results are doubtful; see the notes after them.", "structure": {"cell": {"a": 6.644, "b": 9.342, "c": 9.064}, "sites": [["Nb", "2a", 0, 0, 0], ["Nb", "2b", 0.5, 0, 0], ["Nb", "4e", 0.25, 0.25, 0], ["Nb", "4f", 0.25, 0.25, 0.5], ["Nb", "8n", 0, 0.2499, 0.2556], ["Nb", "8o", 0.2497, 0, 0.2522], ["Pd", "2c", 0.5, 0, 0.5], ["Pt", "2d", 0, 0, 0.5]], "relaxed_in": "r²SCAN", "starting_structure": "a calculated one from the Alexandria database"}, "values": {"sites": {"Nb1": {"Vzz_1e21_V_per_m2": 0.79, "asymmetry": 0.8, "isotope": "93Nb", "quadrupole_coupling_size_MHz": 6.1, "highest_NQR_line_MHz": 0.962}, "Nb2": {"Vzz_1e21_V_per_m2": 1.47, "asymmetry": 0.28, "isotope": "93Nb", "quadrupole_coupling_size_MHz": 11.4, "highest_NQR_line_MHz": 1.89}, "Nb3": {"Vzz_1e21_V_per_m2": -1.08, "asymmetry": 0.59, "isotope": "93Nb", "quadrupole_coupling_size_MHz": 8.35, "highest_NQR_line_MHz": 1.35}, "Nb4": {"Vzz_1e21_V_per_m2": -2.52, "asymmetry": 0.08, "isotope": "93Nb", "quadrupole_coupling_size_MHz": 19.5, "highest_NQR_line_MHz": 3.25}, "Nb5": {"Vzz_1e21_V_per_m2": -4.75, "asymmetry": 0.83, "isotope": "93Nb", "quadrupole_coupling_size_MHz": 36.8, "highest_NQR_line_MHz": 5.77}, "Nb6": {"Vzz_1e21_V_per_m2": -1.77, "asymmetry": 0.36, "isotope": "93Nb", "quadrupole_coupling_size_MHz": 13.7, "highest_NQR_line_MHz": 2.26}, "Pd": {"Vzz_1e21_V_per_m2": 8.31, "asymmetry": 0.57, "isotope": "105Pd", "quadrupole_coupling_size_MHz": 133, "highest_NQR_line_MHz": 37.7}, "Pt": {"Vzz_1e21_V_per_m2": 19.0, "asymmetry": 0.43, "Vzz_axis": "along a"}}}, "ground_state": {"method": "r²SCAN", "program": "our DFT code", "energy_above_hull_meV_per_atom": 38, "magnetic_order": "none"}, "notes_on_the_results": {"notes": ["By Löwdin's projections in our DFT code, Pt's d orbitals hold 8.78 electrons, and dxy + dx²−y² − (dxz + dyz)/2 − dz² is −0.05, with z along the axis of Vzz. These counts move charge from anions to cations, so they compare only between sites with like neighbours, and to about 0.03 electron. A positive imbalance makes Vzz more positive, but uneven p orbitals, which aren't counted, often outweigh it.", "The gradient at Pd and Pt is what is left of large parts that cancel. In our repeats of gradients over 0.3 × 10²¹ V/m² that passed our other checks, our DFT code's and VASP's sizes differed by over a quarter at 3 of 36 sites of Pd.", "At Nb1, Nb2, Nb3, Nb4, Nb5, Nb6 and Pd, a coarser mesh of k-points may change the gradient by up to a quarter, or by 0.04 × 10²¹ V/m² where it is small.", "Where the asymmetry is near 1, Vzz's sign and axis say little."]}, "run_times": {"this_property": ["Our DFT code, r²SCAN single point with electric field gradients (16 atoms, 847 k-points): 2.0 min on 4 vCPUs (Intel Xeon).", "Our DFT code, r²SCAN single point with electric field gradients on a coarser k-mesh as a check (16 atoms, 360 k-points): 1.8 min on 4 vCPUs (Intel Xeon).", "Our DFT code, r²SCAN single point (16 atoms, 768 k-points): 36 s on 16 vCPUs (AMD EPYC).", "Together these used 25 vCPU-minutes."]}}